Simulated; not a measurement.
{"formula": "K3LiPb3O8", "space_group": "R-3m", "property": "orbital make-up of the electronic states", "method": {"name": "r²SCAN, with Löwdin's projections of the states", "program": "our DFT code", "known_error": "In our tests on 61 crystals, our DFT code and VASP agreed within 0.05 eV on a centre and 1 point on a share nine times in ten, but another choice of orbitals often changes a share by 10 to 60% of itself, and typically moves a centre by 0.1 eV, or by 0.3 for an early metal's d and 0.7 for a metal's p."}, "notes": ["Our DFT code projects the states on free atoms' orbitals, made orthogonal by Löwdin's method, and our own script averages over energy, so counts and shares are approximate.", "A shell's centre is the mean energy of the middle 80% of its filled states, over all its element's atoms, and its marks are the means around their 10% and 90% points. Its count includes its share of the bonds, so a formally empty shell has one too.", "What a shell has below the lowest energy that is counted, as in the 2s bands of N, O and F, is left out, so its count can be short.", "Energies are from the valence-band top, and states are counted down to −12 eV, or −17 for K 3p and Pb 6s. A shell may have gaps between its marks, so its centre is a mean and needn't be a level. Weight in a distant band can pull a mark far out, and the centre too.", "The shares of the highest filled and the lowest empty state are means over any states that are degenerate with them. Those within 0.3 eV can differ, since a flatter band nearby can outweigh that state.", "The rest of the states lies in shells that aren't named, such as most elements' outer s, or in no orbital, as between the atoms. At the lowest empty state it is so large that the named shells are a poor description. Most metals' empty p shells aren't projected on, so their neighbours' counts and shares take in part of that weight.", "These states are calculated without spin–orbit coupling, which would split Pb 6p.", "The remaining notes are on the crystal's structure and ground state.", "The gap in r²SCAN is typically 20 to 30% too narrow, by our tests."], "structure": {"cell": {"a": 6.62, "c": 18.562}, "sites": [["K", "9d", 0.5, 0, 0.5], ["Li", "3a", 0, 0, 0], ["Pb", "9e", 0.5, 0, 0], ["O", "6c", 0, 0, 0.266], ["O", "18h", 0.1617, 0.8383, 0.6076]], "relaxed_in": "r²SCAN", "starting_structure": "a calculated one from the Alexandria database"}, "values": {"filled_shells": {"K 3p": {"electrons_per_atom": 6.0, "centre_eV": -12.16, "lower_mark_eV": -12.6, "upper_mark_eV": -11.9}, "Pb 6s": {"electrons_per_atom": 1.0, "centre_eV": -6.54, "lower_mark_eV": -7.0, "upper_mark_eV": -5.9}, "Pb 6p": {"electrons_per_atom": 0.9, "centre_eV": -2.84, "lower_mark_eV": -3.7, "upper_mark_eV": -1.7}, "O 2p": {"electrons_per_atom": 5.0, "centre_eV": -1.46, "lower_mark_eV": -4.2, "upper_mark_eV": -0.2}}, "shares_within_0.3_eV_of_the_valence_band_top_percent": {"O 2p": 97, "the rest": 3}, "shares_within_0.3_eV_of_the_conduction_band_bottom_percent": {"O 2p": 42, "Pb 6s": 19, "the rest": 38}, "shares_of_the_highest_filled_state_percent": {"O 2p": 99, "the rest": 1}, "shares_of_the_lowest_empty_state_percent": {"O 2p": 39, "Pb 6s": 18, "the rest": 43}}, "ground_state": {"method": "r²SCAN", "program": "our DFT code", "energy_above_hull_meV_per_atom": 27, "magnetic_order": "none"}, "notes_on_the_results": {"notes": ["The highest energy at which K 3p holds most of the states is −11.88 eV, and the next band begins 4.90 eV above that."]}, "run_times": {"this_property": ["Our DFT code, r²SCAN single point with density of states (15 atoms, 5×5×5 k-mesh, 10×10×10 k-mesh for the density of states): 25 s on 16 vCPUs (Intel Xeon)."]}}